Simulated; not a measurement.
{"series": "A free film of a compound in the phase tetragonal (P4₂/nmc) with (101) faces, 5 layers of cations thick, at its crystal's own lattice, with 1 × (O added as a peroxide) on each face of the cell", "what_changes": "the compound", "about": "These values are gathered from the members' own records, and the series may have further members that aren't given here. A pair of members is compared in the methods that have both. The methods disagree on it if two put it in opposite orders, each by more than any stated margin, and it's otherwise too close to tell if one is within that margin. Signs are counted likewise. A percentage is null where the mean size is within the margin. Agreement between methods doesn't show that they're right.", "quantities": [{"quantity": "the mean surface energy of its two faces, against free O2 at 0 K, in J/m²", "methods_and_checks": ["Single points, in VASP unless another code is named, on r²SCAN+rVV10 structures that the learned potential PET-MAD searched, at 0 K with static nuclei. One-shot HSE06 is HSE06's energy and levels on r²SCAN+rVV10's orbitals, without self-consistency. It hasn't been checked against measurements. A search with twice the effort, from another seed, found a lower form, by over 0.02 J/m², in 3 of 34 films with an ending or moved ions that keep their phase. The largest gain was 0.09 J/m², or 8% of their mean surface energy. The records give the forms so found, but a film with no such start may have missed as much."], "members": [{"member": "HfO2", "note": "The bare film that its change counts from is only metastable, 0.09 J/m² over one that has left the phase, in r²SCAN+rVV10.", "r²SCAN+rVV10": 1.491, "r²SCAN": 1.281, "PBEsol": 1.161, "LDA": 1.282, "one-shot HSE06": 1.193}, {"member": "ZrO2", "r²SCAN+rVV10": 1.438, "r²SCAN": 1.245, "PBEsol": 1.139, "LDA": 1.254, "one-shot HSE06": 1.182}, {"member": "Hf0.5Zr0.5O2", "note": "The bare film that its change counts from is only metastable, 0.03 J/m² over one that has left the phase, in r²SCAN+rVV10.", "r²SCAN+rVV10": 1.461, "r²SCAN": 1.26, "PBEsol": 1.149, "LDA": 1.266, "one-shot HSE06": 1.183}], "agreement": {"margin": 0.02, "all methods": {"on_each_member's_sign": {"agree": 3, "disagree": 0}, "on_each_pair's_order": {"agree": 0, "disagree": 0, "too_close_to_tell": 3}}, "r²SCAN against r²SCAN+rVV10": {"on_each_member's_sign": {"agree": 3, "disagree": 0}, "on_each_pair's_order": {"agree": 2, "disagree": 0, "too_close_to_tell": 1}, "mean_difference": -0.201, "mean_absolute_difference_as_percent_of_the_mean_size": 13.8, "mean_absolute_difference_in_changes_between_members_as_percent_of_their_mean_size": 32.1}, "PBEsol against r²SCAN+rVV10": {"on_each_member's_sign": {"agree": 3, "disagree": 0}, "on_each_pair's_order": {"agree": 1, "disagree": 0, "too_close_to_tell": 2}, "mean_difference": -0.314, "mean_absolute_difference_as_percent_of_the_mean_size": 21.4, "mean_absolute_difference_in_changes_between_members_as_percent_of_their_mean_size": 58.5}, "LDA against r²SCAN+rVV10": {"on_each_member's_sign": {"agree": 3, "disagree": 0}, "on_each_pair's_order": {"agree": 1, "disagree": 0, "too_close_to_tell": 2}, "mean_difference": -0.196, "mean_absolute_difference_as_percent_of_the_mean_size": 13.4, "mean_absolute_difference_in_changes_between_members_as_percent_of_their_mean_size": 47.2}, "one-shot HSE06 against r²SCAN+rVV10": {"on_each_member's_sign": {"agree": 3, "disagree": 0}, "on_each_pair's_order": {"agree": 0, "disagree": 0, "too_close_to_tell": 3}, "mean_difference": -0.277, "mean_absolute_difference_as_percent_of_the_mean_size": 19.0, "mean_absolute_difference_in_changes_between_members_as_percent_of_their_mean_size": 79.2}}}, {"quantity": "the film's energy over the compound's usual crystal, against free O2 at 0 K, in meV per cation", "methods_and_checks": ["Single points, in VASP unless another code is named, on r²SCAN+rVV10 structures that the learned potential PET-MAD searched, at 0 K with static nuclei. One-shot HSE06 is HSE06's energy and levels on r²SCAN+rVV10's orbitals, without self-consistency. It hasn't been checked against measurements. A search with twice the effort, from another seed, found a lower form, by over 0.02 J/m², in 3 of 34 films with an ending or moved ions that keep their phase. The largest gain was 0.09 J/m², or 8% of their mean surface energy. The records give the forms so found, but a film with no such start may have missed as much."], "members": [{"member": "HfO2", "note": "The bare film that its change counts from is only metastable, 0.09 J/m² over one that has left the phase, in r²SCAN+rVV10.", "r²SCAN+rVV10": 543.7, "r²SCAN": 504.9, "PBEsol": 458.8, "LDA": 472.2, "one-shot HSE06": 488.4}, {"member": "ZrO2", "r²SCAN+rVV10": 469.1, "r²SCAN": 433.1, "PBEsol": 401.8, "LDA": 410.5, "one-shot HSE06": 432.1}, {"member": "Hf0.5Zr0.5O2", "note": "The bare film that its change counts from is only metastable, 0.03 J/m² over one that has left the phase, in r²SCAN+rVV10.", "r²SCAN+rVV10": 506.0, "r²SCAN": 468.5, "PBEsol": 429.9, "LDA": 440.8, "one-shot HSE06": 458.9}], "agreement": {"margin": 3.0, "all methods": {"on_each_member's_sign": {"agree": 3, "disagree": 0}, "on_each_pair's_order": {"agree": 3, "disagree": 0}}, "r²SCAN against r²SCAN+rVV10": {"on_each_member's_sign": {"agree": 3, "disagree": 0}, "on_each_pair's_order": {"agree": 3, "disagree": 0}, "mean_difference": -37.4, "mean_absolute_difference_as_percent_of_the_mean_size": 7.4, "mean_absolute_difference_in_changes_between_members_as_percent_of_their_mean_size": 3.8}, "PBEsol against r²SCAN+rVV10": {"on_each_member's_sign": {"agree": 3, "disagree": 0}, "on_each_pair's_order": {"agree": 3, "disagree": 0}, "mean_difference": -76.1, "mean_absolute_difference_as_percent_of_the_mean_size": 15.0, "mean_absolute_difference_in_changes_between_members_as_percent_of_their_mean_size": 23.6}, "LDA against r²SCAN+rVV10": {"on_each_member's_sign": {"agree": 3, "disagree": 0}, "on_each_pair's_order": {"agree": 3, "disagree": 0}, "mean_difference": -65.1, "mean_absolute_difference_as_percent_of_the_mean_size": 12.9, "mean_absolute_difference_in_changes_between_members_as_percent_of_their_mean_size": 17.3}, "one-shot HSE06 against r²SCAN+rVV10": {"on_each_member's_sign": {"agree": 3, "disagree": 0}, "on_each_pair's_order": {"agree": 3, "disagree": 0}, "mean_difference": -46.5, "mean_absolute_difference_as_percent_of_the_mean_size": 9.2, "mean_absolute_difference_in_changes_between_members_as_percent_of_their_mean_size": 24.5}}}, {"quantity": "the film's gap, in eV", "methods_and_checks": ["Single points, in VASP unless another code is named, on r²SCAN+rVV10 structures that the learned potential PET-MAD searched, at 0 K with static nuclei. One-shot HSE06 is HSE06's energy and levels on r²SCAN+rVV10's orbitals, without self-consistency. The crystals' ionisation energies in HSE06, one-shot or self-consistent, against 9 from photoemission on oxides and GaN: 7% off on average (our mark is 10%), and 3 are too large in size; the changes between them are 71% off (mark 50%), and 24 of 27 go the right way. This missed our marks. A search with twice the effort, from another seed, found a lower form, by over 0.02 J/m², in 3 of 34 films with an ending or moved ions that keep their phase. The largest gain was 0.09 J/m², or 8% of their mean surface energy. The records give the forms so found, but a film with no such start may have missed as much. One-shot gaps are wider than self-consistent ones by 10% in TiO2, 32% in CeO2, and within 5% of them in our other compounds that had both."], "members": [{"member": "HfO2", "note": "The bare film that its change counts from is only metastable, 0.09 J/m² over one that has left the phase, in r²SCAN+rVV10.", "r²SCAN+rVV10": 3.75, "one-shot HSE06": 5.1}, {"member": "ZrO2", "r²SCAN+rVV10": 3.26, "one-shot HSE06": 4.63}, {"member": "Hf0.5Zr0.5O2", "note": "The bare film that its change counts from is only metastable, 0.03 J/m² over one that has left the phase, in r²SCAN+rVV10.", "r²SCAN+rVV10": 3.42, "one-shot HSE06": 4.83}], "agreement": {"margin": 0.05, "one-shot HSE06 against r²SCAN+rVV10": {"on_each_member's_sign": {"agree": 3, "disagree": 0}, "on_each_pair's_order": {"agree": 3, "disagree": 0}, "mean_difference": 1.38, "mean_absolute_difference_as_percent_of_the_mean_size": 39.6, "mean_absolute_difference_in_changes_between_members_as_percent_of_their_mean_size": 12.2}}}, {"quantity": "the crystal's ionisation energy through the film's faces, as their mean, in eV", "methods_and_checks": ["Single points, in VASP unless another code is named, on r²SCAN+rVV10 structures that the learned potential PET-MAD searched, at 0 K with static nuclei. One-shot HSE06 is HSE06's energy and levels on r²SCAN+rVV10's orbitals, without self-consistency. The crystals' ionisation energies in HSE06, one-shot or self-consistent, against 9 from photoemission on oxides and GaN: 7% off on average (our mark is 10%), and 3 are too large in size; the changes between them are 71% off (mark 50%), and 24 of 27 go the right way. This missed our marks. A search with twice the effort, from another seed, found a lower form, by over 0.02 J/m², in 3 of 34 films with an ending or moved ions that keep their phase. The largest gain was 0.09 J/m², or 8% of their mean surface energy. The records give the forms so found, but a film with no such start may have missed as much. One-shot gaps are wider than self-consistent ones by 10% in TiO2, 32% in CeO2, and within 5% of them in our other compounds that had both."], "members": [{"member": "HfO2", "note": "The bare film that its change counts from is only metastable, 0.09 J/m² over one that has left the phase, in r²SCAN+rVV10.", "r²SCAN+rVV10": 8.28, "one-shot HSE06": 8.98}, {"member": "ZrO2", "r²SCAN+rVV10": 8.19, "one-shot HSE06": 8.91}, {"member": "Hf0.5Zr0.5O2", "note": "The bare film that its change counts from is only metastable, 0.03 J/m² over one that has left the phase, in r²SCAN+rVV10.", "r²SCAN+rVV10": 8.25, "one-shot HSE06": 8.95}], "agreement": {"margin": 0.05, "one-shot HSE06 against r²SCAN+rVV10": {"on_each_member's_sign": {"agree": 3, "disagree": 0}, "on_each_pair's_order": {"agree": 1, "disagree": 0, "too_close_to_tell": 2}, "mean_difference": 0.707, "mean_absolute_difference_as_percent_of_the_mean_size": 8.6, "mean_absolute_difference_in_changes_between_members_as_percent_of_their_mean_size": 22.2}}}, {"quantity": "the energy of the change from the bare film, against free O2 at 0 K, in eV for each (O added as a peroxide)", "methods_and_checks": ["Single points, in VASP unless another code is named, on r²SCAN+rVV10 structures that the learned potential PET-MAD searched, at 0 K with static nuclei. One-shot HSE06 is HSE06's energy and levels on r²SCAN+rVV10's orbitals, without self-consistency. It hasn't been checked against measurements. A search with twice the effort, from another seed, found a lower form, by over 0.02 J/m², in 3 of 34 films with an ending or moved ions that keep their phase. The largest gain was 0.09 J/m², or 8% of their mean surface energy. The records give the forms so found, but a film with no such start may have missed as much."], "members": [{"member": "HfO2", "note": "The bare film that its change counts from is only metastable, 0.09 J/m² over one that has left the phase, in r²SCAN+rVV10.", "r²SCAN+rVV10": -0.185, "r²SCAN": -0.097, "PBEsol": -0.225, "LDA": -0.545, "one-shot HSE06": -0.027}, {"member": "ZrO2", "r²SCAN+rVV10": -0.064, "r²SCAN": 0.017, "PBEsol": -0.149, "LDA": -0.446, "one-shot HSE06": 0.063}, {"member": "Hf0.5Zr0.5O2", "note": "The bare film that its change counts from is only metastable, 0.03 J/m² over one that has left the phase, in r²SCAN+rVV10.", "r²SCAN+rVV10": -0.13, "r²SCAN": -0.046, "PBEsol": -0.192, "LDA": -0.502, "one-shot HSE06": 0.01}], "agreement": {"margin": 0.03, "all methods": {"on_each_member's_sign": {"agree": 0, "disagree": 1, "too_close_to_tell": 2}, "on_each_pair's_order": {"agree": 3, "disagree": 0}}, "r²SCAN against r²SCAN+rVV10": {"on_each_member's_sign": {"agree": 2, "disagree": 0, "too_close_to_tell": 1}, "on_each_pair's_order": {"agree": 3, "disagree": 0}, "mean_difference": 0.0843, "mean_absolute_difference_as_percent_of_the_mean_size": 66.8, "mean_absolute_difference_in_changes_between_members_as_percent_of_their_mean_size": 5.8}, "PBEsol against r²SCAN+rVV10": {"on_each_member's_sign": {"agree": 3, "disagree": 0}, "on_each_pair's_order": {"agree": 3, "disagree": 0}, "mean_difference": -0.0623, "mean_absolute_difference_as_percent_of_the_mean_size": 49.3, "mean_absolute_difference_in_changes_between_members_as_percent_of_their_mean_size": 37.2}, "LDA against r²SCAN+rVV10": {"on_each_member's_sign": {"agree": 3, "disagree": 0}, "on_each_pair's_order": {"agree": 3, "disagree": 0}, "mean_difference": -0.371, "mean_absolute_difference_as_percent_of_the_mean_size": 293.9, "mean_absolute_difference_in_changes_between_members_as_percent_of_their_mean_size": 18.2}, "one-shot HSE06 against r²SCAN+rVV10": {"on_each_member's_sign": {"agree": 0, "disagree": 1, "too_close_to_tell": 2}, "on_each_pair's_order": {"agree": 3, "disagree": 0}, "mean_difference": 0.142, "mean_absolute_difference_as_percent_of_the_mean_size": 112.1, "mean_absolute_difference_in_changes_between_members_as_percent_of_their_mean_size": 25.6}}}, {"quantity": "the mean surface stress, in N/m", "methods_and_checks": ["Single points, in VASP unless another code is named, on r²SCAN+rVV10 structures that the learned potential PET-MAD searched, at 0 K with static nuclei. One-shot HSE06 is HSE06's energy and levels on r²SCAN+rVV10's orbitals, without self-consistency. It hasn't been checked against measurements. A search with twice the effort, from another seed, found a lower form, by over 0.02 J/m², in 3 of 34 films with an ending or moved ions that keep their phase. The largest gain was 0.09 J/m², or 8% of their mean surface energy. The records give the forms so found, but a film with no such start may have missed as much."], "members": [{"member": "HfO2", "note": "The bare film that its change counts from is only metastable, 0.09 J/m² over one that has left the phase, in r²SCAN+rVV10.", "r²SCAN+rVV10": 3.51}, {"member": "ZrO2", "r²SCAN+rVV10": 3.07}, {"member": "Hf0.5Zr0.5O2", "note": "The bare film that its change counts from is only metastable, 0.03 J/m² over one that has left the phase, in r²SCAN+rVV10.", "r²SCAN+rVV10": 3.23}]}]}